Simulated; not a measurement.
{"formula": "CaMgAu", "space_group": "Pnma", "property": "barrier to an atom's migration", "of": {"atom": "Au", "mechanism": "interstitial", "path": "the easiest"}, "method": {"name": "r²SCAN in a supercell, on paths from nudged elastic bands in the learned potential PET-MAD", "program": "The DFT code, with UPET 0.3.1 and ASE 3.30 for the paths", "known_error": ""}, "notes": ["The barrier is the least energy, above the lowest form of one isolated interstitial, at which the hops that were found join into an endless path. The energy to make the interstitial, its binding to other defects, and zero-point motion are left out.", "The supercell has 48 atoms and repeats every 11.4 Å, with the crystal's lattice held. The interstitial is neutral, since the crystal is a metal.", "The potential's own figures, the hops' lengths and the size corrections come from structures that the learned potential PET-MAD relaxed and DFT didn't. The potential was trained on r²SCAN.", "Each energy has its own size correction, for the strain between the defect and its periodic copies, which the potential finds in a cell of 288 atoms.", "The search follows a limited number of forms and hops, and can miss a lower path.", "Fixed settings of the search for hops, unless a run says otherwise: BFGS relaxes the defect's forms to 0.015 eV/Å or for 150 steps, whichever comes first. Each hop is first relaxed halfway along, in up to 5 of the roomiest ways past the atoms in between. Only hops that may bear on a barrier, and a few more, get a band, by one of those ways. Another way gets one only if its middle lies below that band's top, so a lower way can be missed. A band starts with 5 to 9 images between its ends, and has springs of 1 eV/Å² and the improved tangent. FIRE moves it to 0.3 eV/Å or for 25 steps, and then, with its top image climbing and looser limits for the others, to 0.04 eV/Å or for 80 steps. A band that passes a resting place is split there. A top image that hasn't settled is then moved on its own, by BFGS. A hop is given up if its ends relax to other places, if over 0.12 eV/Å is left on its top image, or if an atom jumps over 2.2 Å between images. In a larger cell BFGS relaxes each form and saddle to 0.01 eV/Å or for 110 steps, with a saddle kept from moving along its unstable mode, or along its band if none is found. It counts as lost there if its fastest atom's distance to one of its 4 nearest neighbours changes by over 0.3 Å. Any band still running 120 minutes into the search is stopped, and so is any relaxation at 180 minutes.", "Fixed settings of the denser bands in PET-MAD: up to 12 hops that still have no saddle, and may decide the easiest path or the barrier that was asked for, get such bands from two starts, and keep the lower. Those have 7 to 35 images between their ends, whatever number the run has set, and springs of 5 eV/Å². FIRE moves them whole for up to 250 steps, and only then do their top images climb, by BFGS. They are given up 220 minutes into the search, and in this potential the search's other two limits on time are 180 minutes longer than usual.", "Fixed settings of DFT's correction of a hop: it takes up to 10 quasi-Newton steps, which start from the potential's force constants and move no atom over 0.2 Å. They end once the next is predicted to change the energy by under 0.02 eV, or 0.06 after the last that is allowed, and that change is added. A saddle whose first forces reach 0.15 eV/Å (rms) is also tested by a step off it, if any step is left.", "The values leave out spin–orbit coupling."], "structure": {"cell": {"a": 7.419, "b": 4.383, "c": 8.677}, "sites": [["Ca", "4c", 0.0347, 0.25, 0.1748], ["Mg", "4c", 0.1374, 0.25, 0.5613], ["Au", "4c", 0.2662, 0.25, 0.8737]], "relaxed_in": "r²SCAN", "starting_structure": "a calculated one from the Materials Cloud three-dimensional crystals database, as copied in the data set Massive Atomic Diversity"}, "values": {"barrier_eV": 0.39, "path_crosses_the_crystal": "along a", "hops_calculated_in_DFT": [{"between": "form A and form A", "atoms_move_by_Å": [2.37, 2.36], "saddle_above_the_lowest_form_eV": 0.39}, {"between": "form A and form B", "atoms_move_by_Å": [2.4, 2.37], "saddle_above_the_lowest_form_eV": 0.41}, {"between": "form A and form B", "atoms_move_by_Å": [2.4, 2.36], "saddle_above_the_lowest_form_eV": 0.42}], "neighbours_of_the_atom_that_moves_farthest": {"at_the_limiting_saddle": "2 Mg at 2.55 to 2.74 Å, 2 Au at 2.63 to 2.82 Å and 2 Ca at 2.74 Å", "nearest_other_atom_there": "Mg at 3.22 Å", "nearest_Mg_there_had_they_not_moved": "2.24 to 2.72 Å", "nearest_Mg_when_it_is_on_its_lattice_site": "4 at 2.81 to 2.87 Å"}, "size_correction_in_the_barrier_eV": 0.01, "by_the_learned_potential_alone": {"barrier_eV": 0.33, "energies_along_the_limiting_hop_without_size_correction_eV": [0.0, 0.15, 0.25, 0.29, 0.32, 0.16, 0.01], "limiting_hop_bows_by_Å": 0.2}}, "ground_state": {"method": "r²SCAN", "program": "dft", "energy_above_hull_meV_per_atom": 0, "magnetic_order": "none"}, "notes_on_the_results": {"notes": ["As the potential relaxes it, without DFT, the interstitial can rest in several forms. Form A is at (0.05, 0.75, 0.15), with 2 Mg at 2.58 to 2.79 Å, 2 Au at 2.66 to 2.71 Å and 3 Ca at 2.68 to 2.91 Å. Form B, which is 0.22 eV higher, is at (0.31, 0.25, 0.15), with 3 Mg at 2.57 to 2.92 Å, 2 Ca at 2.67 Å and 3 Au at 2.73 to 2.98 Å.", "For the lowest interstitial and the other saddles, DFT's energy is that of a structure which the potential relaxed and DFT didn't, since DFT's forces on it were already small.", "On the potential's interstitial and saddle, r²SCAN found forces of 0.03 eV/Å (rms). Relaxing the saddle in r²SCAN moved atoms by up to 0.14 Å. That took 1 step for the saddle.", "Of 22 candidate hops, the potential has a finished band for 17. The search dropped 4 of the 22 beforehand, for lying over about 5 eV halfway or for sliding to another resting place. With no correction for the cell's size, it has the limiting hop's top at 0.32 eV. The lowest hops that this calculation left to the potential are one from form A to form A, of 3.48 Å, with its top at 0.60 eV; one from form A to form B, of 2.93 Å along ⟨120⟩, at 0.65 eV; one from form B to form B, in which 2 atoms move together, by 3.00 and 2.40 Å, at 0.70 eV. Those with no finished band include one from form B to form B, in which 2 atoms move, by 3.82 and 3.00 Å, whose roughly relaxed middle lies at 0.95 eV.", "Joining hops into one network in all three directions takes 0.60 eV, by a calculation that rests partly on structures which only the potential relaxed.", "In the supercell the potential has 0.32 eV for the saddle that limits its own easiest path, and on the same structures, with no atom moved, a second potential, PET-OMat, has 0.29 eV."]}, "run_times": {"this_property": ["The learned potential PET-MAD, relaxations and nudged elastic bands for an interstitial's hops, then single points of the smaller cell in PET-OMat (49 atoms, at least 17 paths, minima and saddles relaxed again with 289 atoms): 38 min on 16 vCPUs (AMD EPYC).", "The learned potential PET-MAD, finite-difference Hessian to precondition DFT's steps, 4 runs (49 atoms): 43 to 51 s each on 4 vCPUs (AMD EPYC), summing to 3.2 min.", "r²SCAN single point, 5 runs (49 atoms, 4×4×4 k-mesh): 55 s to 3.0 min each on 16 vCPUs, summing to 9.1 min.", "Together these used 13 vCPU-hours."]}}